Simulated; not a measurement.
{"formula": "Mg5Zn2Ga5", "space_group": "C2/m", "property": "electric field gradients and quadrupole couplings", "method": {"name": "r²SCAN", "program": "dft", "known_error": "In our tests on 74 crystals, 83 quadrupole couplings of various elements lay typically 10% from the measured ones, and within 25% four times in five, though small ones can be far off."}, "notes": ["The gradients are for atoms at rest. Vzz is the tensor's principal value of largest size. A coupling is the size of eQVzz/h, for the isotope's tabulated quadrupole moment Q (Stone, IAEA, INDC(NDS)-0833, 2021). A site's number counts its element's sites in the structure's order."], "caution": "Some of these results are doubtful; see the notes after them.", "values": {"sites": {"Mg1": {"Vzz_1e21_V_per_m2": 0.78, "asymmetry": 0.06, "isotope": "25Mg", "quadrupole_coupling_size_MHz": 3.75, "highest_NQR_line_MHz": 1.12}, "Mg2": {"Vzz_1e21_V_per_m2": 0.17, "asymmetry": 0.91, "isotope": "25Mg", "quadrupole_coupling_size_MHz": 0.799, "highest_NQR_line_MHz": 0.214}, "Mg3": {"Vzz_1e21_V_per_m2": 0.62, "asymmetry": 0.84, "isotope": "25Mg", "quadrupole_coupling_size_MHz": 2.97, "highest_NQR_line_MHz": 0.806}, "Zn": {"Vzz_1e21_V_per_m2": 4.98, "asymmetry": 0.23, "isotope": "67Zn", "quadrupole_coupling_size_MHz": 14.7, "highest_NQR_line_MHz": 4.36}, "Ga1": {"Vzz_1e21_V_per_m2": 2.82, "asymmetry": 0.9, "Vzz_axis": "at 64° to its shortest bond (to Ga)", "isotope": "69Ga", "quadrupole_coupling_size_MHz": 11.7, "highest_NQR_line_MHz": 6.59}, "Ga2": {"Vzz_1e21_V_per_m2": 8.67, "asymmetry": 0.67, "Vzz_axis": "at 90° to its shortest bond (to Zn)", "isotope": "69Ga", "quadrupole_coupling_size_MHz": 35.8, "highest_NQR_line_MHz": 19.2}, "Ga3": {"Vzz_1e21_V_per_m2": 4.98, "asymmetry": 0.4, "Vzz_axis": "towards a neighbouring Ga", "isotope": "69Ga", "quadrupole_coupling_size_MHz": 20.6, "highest_NQR_line_MHz": 10.6}}}, "structure": {"cell": {"a": 14.252, "b": 4.277, "c": 9.308, "beta": 128.95}, "sites": [["Mg", "2a", 0, 0, 0], ["Mg", "4i", 0.0973, 0, 0.4093], ["Mg", "4i", 0.1839, 0, 0.8321], ["Zn", "4i", 0.3498, 0, 0.7532], ["Ga", "2d", 0, 0.5, 0.5], ["Ga", "4i", 0.2653, 0, 0.327], ["Ga", "4i", 0.4361, 0, 0.1446]], "relaxed_in": "r²SCAN", "starting_structure": "a calculated one from the Alexandria database"}, "ground_state": {"method": "r²SCAN", "program": "dft", "energy_above_hull_meV_per_atom": 67, "magnetic_order": "none"}, "notes_on_the_results": {"notes": ["By Löwdin's projections, Ga1's p orbital along the axis of Vzz holds 0.76 electrons, and the two across it 0.97 each on average; Ga2's p orbital along the axis of Vzz holds 0.92 electrons, and the two across it 1.11 each on average; Ga3's p orbital along the axis of Vzz holds 0.91 electrons, and the two across it 1.16 each on average. These counts move charge from anions to cations, so they compare only between sites with like neighbours, and to about 0.03 electron. In our tests such counts followed large changes of a gradient, but not always those of about 10%.", "At Mg1, Mg2, Mg3 and Zn, a coarser mesh of k-points may change the gradient by up to a quarter, or by 0.04 × 10²¹ V/m² where it is small.", "Where the asymmetry is near 1, Vzz's sign and axis say little."]}, "run_times": {"this_property": ["r²SCAN single point with electric field gradients, 2 runs (12 atoms): 13 s (432 k-points) and 27 s (882 k-points) on 16 vCPUs (AMD EPYC).", "r²SCAN single point (12 atoms, 432 k-points): 21 s on 16 vCPUs (Intel Xeon).", "Together these used 16 vCPU-minutes."]}}